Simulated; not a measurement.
{"formula": "In3SnI5", "space_group": "C2/c", "property": "electric field gradients and quadrupole couplings", "method": {"name": "r²SCAN+rVV10", "program": "dft", "known_error": "In our tests on 74 crystals, 83 quadrupole couplings of various elements lay typically 10% from the measured ones, and within 25% four times in five, though small ones can be far off."}, "notes": ["The gradients are for atoms at rest. Vzz is the tensor's principal value of largest size. A coupling is the size of eQVzz/h, for the isotope's tabulated quadrupole moment Q (Stone, IAEA, INDC(NDS)-0833, 2021). A site's number counts its element's sites in the structure's order.", "Spin–orbit coupling is left out, which can move the gradients at and beside In, Sn and I. In our tests it moved some heavy elements' by next to nothing, and Bi's in Bi₂Se₃ by over half.", "The remaining notes are on the crystal's structure and ground state.", "The gap of a halide in r²SCAN+rVV10 is typically 25 to 35% too narrow, by our tests."], "caution": "Some of these results are doubtful; see the notes after them.", "structure": {"cell": {"a": 12.469, "b": 12.498, "c": 17.581, "beta": 101.05}, "sites": [["In", "4e", 0, 0.0352, 0.25], ["In", "4e", 0, 0.7628, 0.25], ["In", "8f", 0.137, 0.3968, 0.2528], ["In", "8f", 0.1784, 0.3758, 0.5285], ["Sn", "8f", 0.1997, 0.1454, 0.0832], ["I", "8f", 0.0303, 0.2227, 0.3857], ["I", "8f", 0.0528, 0.4278, 0.9006], ["I", "8f", 0.1397, 0.0909, 0.6037], ["I", "8f", 0.209, 0.1089, 0.8926], ["I", "8f", 0.2438, 0.351, 0.7407]], "relaxed_in": "r²SCAN+rVV10", "starting_structure": "a calculated one from the Materials Project"}, "values": {"sites": {"In1": {"Vzz_1e21_V_per_m2": -3.27, "asymmetry": 0.53, "isotope": "115In", "quadrupole_coupling_size_MHz": 61.1, "highest_NQR_line_MHz": 9.95}, "In2": {"Vzz_1e21_V_per_m2": 2.72, "asymmetry": 0.0, "isotope": "115In", "quadrupole_coupling_size_MHz": 50.7, "highest_NQR_line_MHz": 8.46}, "In3": {"Vzz_1e21_V_per_m2": -2.03, "asymmetry": 0.6, "isotope": "115In", "quadrupole_coupling_size_MHz": 38.0, "highest_NQR_line_MHz": 6.14}, "In4": {"Vzz_1e21_V_per_m2": -1.63, "asymmetry": 0.66, "isotope": "115In", "quadrupole_coupling_size_MHz": 30.4, "highest_NQR_line_MHz": 4.88}, "Sn": {"Vzz_1e21_V_per_m2": -1.74, "asymmetry": 0.81}, "I1": {"Vzz_1e21_V_per_m2": 15.0, "asymmetry": 0.97, "Vzz_axis": "at 18° to its shortest bond (to Sn)", "isotope": "127I", "quadrupole_coupling_size_MHz": 250, "highest_NQR_line_MHz": 66.5}, "I2": {"Vzz_1e21_V_per_m2": 16.8, "asymmetry": 0.7, "Vzz_axis": "at 12° to its shortest bond (to Sn)", "isotope": "127I", "quadrupole_coupling_size_MHz": 279, "highest_NQR_line_MHz": 77.6}, "I3": {"Vzz_1e21_V_per_m2": 19.0, "asymmetry": 0.33, "Vzz_axis": "towards a neighbouring Sn", "isotope": "127I", "quadrupole_coupling_size_MHz": 317, "highest_NQR_line_MHz": 93.1}, "I4": {"Vzz_1e21_V_per_m2": -13.3, "asymmetry": 0.18, "Vzz_axis": "at 79° to its shortest bond (to Sn)", "isotope": "127I", "quadrupole_coupling_size_MHz": 222, "highest_NQR_line_MHz": 66.2}, "I5": {"Vzz_1e21_V_per_m2": 18.0, "asymmetry": 0.07, "Vzz_axis": "towards a neighbouring Sn", "isotope": "127I", "quadrupole_coupling_size_MHz": 299, "highest_NQR_line_MHz": 89.6}}}, "ground_state": {"method": "r²SCAN+rVV10", "program": "dft", "energy_above_hull_meV_per_atom": 8, "magnetic_order": "none"}, "notes_on_the_results": {"notes": ["By Löwdin's projections, I2's p orbital along the axis of Vzz holds 1.66 electrons, and the two across it 1.79 each on average; I3's p orbital along the axis of Vzz holds 1.65 electrons, and the two across it 1.79 each on average; I5's p orbital along the axis of Vzz holds 1.64 electrons, and the two across it 1.75 each on average. These counts move charge from anions to cations, so they compare only between sites with like neighbours, and to about 0.03 electron. In our tests an imbalance of under 0.2 electron followed the gradient poorly.", "Where the asymmetry is near 1, Vzz's sign and axis say little."]}, "run_times": {"this_property": ["r²SCAN+rVV10 single point with electric field gradients (36 atoms, 30 k-points): 69 s on 16 vCPUs (Intel Xeon).", "r²SCAN+rVV10 single point (36 atoms, 30 k-points): 96 s on 16 vCPUs (Intel Xeon).", "Together these used 44 vCPU-minutes."]}}